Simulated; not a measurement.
{"formula": "TiAs2O7", "space_group": "P2_1/c", "property": "lattice thermal conductivity", "of": {"temperature_K": 300}, "method": {"name": "the phonons' Boltzmann equation with three-phonon, four-phonon and isotope scattering, and wave-like tunnelling between branches, on forces from r²SCAN", "program": "The DFT code, phono3py 4.13 and FourPhonon 1.3, with our own scripts for the force constants", "known_error": "In our test of r²SCAN near 300 K on 44 crystals that are bonded in three dimensions, it lay typically 13% above single crystals' measured values and 50% above polycrystals', and one in ten was off by a factor of 2."}, "notes": ["The conductivity is a mean over directions, for the perfect lattice as it is at 0 K, whether or not that survives to this temperature.", "The force constants were fitted to the forces in 70 randomly displaced supercells, with Born charges found by perturbation theory with r²SCAN.", "The strongest bonds set the cubic forces' share, which says little of a loosely held atom.", "The carriers' medians are weighted by the heat that each mode carries, and that of the free path needn't be the product of the other two. These medians follow whichever modes still carry the heat, so more scattering can raise them.", "Branches are counted from the lowest at each wavevector.", "The phonons' mesh has 105 wavevectors, and a listed mode's share of the heat is that of all its equivalent wavevectors together. The modes nearest Γ also stand for the longer waves that the mesh misses, so their shares, and those of the lowest frequencies, depend on the mesh. The four-phonon rates are sampled at random, so the lifetime and share of a mode that is scattered mostly that way can be far off.", "Tunnelling between branches is in the conductivity, and is left out of the shares of the heat and of the medians.", "An element's sites are numbered in the order in which the structure lists them.", "Wavevectors q are in the reciprocal axes of the conventional cell.", "The remaining notes are on the crystal's structure and ground state.", "In a wide-gap oxide of Ti, V, Nb, Ta, Mo or W, the gap in r²SCAN is typically 0 to 15% below the measured edge of absorption, by our tests."], "structure": {"cell": {"a": 5.129, "b": 12.952, "c": 9.63, "beta": 120.93}, "sites": [["Ti", "4e", 0.1394, 0.1535, 0.3454], ["As", "4e", 0.2678, 0.6893, 0.5608], ["As", "4e", 0.3779, 0.0157, 0.6901], ["O", "4e", 0.031, 0.1802, 0.1261], ["O", "4e", 0.1399, 0.5344, 0.2414], ["O", "4e", 0.1832, 0.7417, 0.1787], ["O", "4e", 0.2232, 0.1151, 0.5627], ["O", "4e", 0.3153, 0.5622, 0.6305], ["O", "4e", 0.4087, 0.2252, 0.9265], ["O", "4e", 0.4819, 0.0727, 0.3796]], "relaxed_in": "r²SCAN", "starting_structure": "a measured one from the Crystallography Open Database"}, "values": {"conductivity_W_per_m_K": 2.8, "conductivity_by_axis_W_per_m_K": {"a": 3.3, "b": 2.4, "c": 2.7}, "principal_conductivities_W_per_m_K": [2.4, 2.7, 3.4], "isotopically_pure_conductivity_W_per_m_K": 2.8, "conductivity_in_100_nm_grains_W_per_m_K": 2.3, "conductivity_by_axis_within_one_100_nm_grain_W_per_m_K": {"a": 2.8, "b": 1.9, "c": 2.1}, "frequency_below_which_heat_is_carried_in_100_nm_grains_cm-1": {"50%": 73, "90%": 262}, "percent_of_heat_by_the_lowest_three_branches_in_100_nm_grains": 44, "lattice_thermal_diffusivity_mm2_per_s": 1.3, "isochoric_heat_capacity_MJ_per_m3_K": 2.14, "heat_carriers": {"median_free_path_nm": 16, "median_speed_km_per_s": 2.5, "median_lifetime_ps": 6.4, "percent_of_heat_capacity_that_carries_half_the_heat": 0.78}, "frequency_below_which_heat_is_carried_cm-1": {"50%": 56, "90%": 225}, "percent_of_heat_by_frequency_cm-1": {"0 to 50": 45, "50 to 100": 26, "100 to 150": 12, "150 to 200": 4, "200 to 250": 4, "250 to 300": 2, "300 to 350": 1, "over 350": 4}, "percent_of_heat_by_branch": {"1": 26, "2": 16, "3": 15, "4": 4, "5": 4, "6": 2, "7 to 120": 33}, "modes_that_carry_the_most_heat": [{"branch": 1, "at": "q = (0, 0, 1/5)", "equivalent_wavevectors": 2, "frequency_cm-1": 22, "speed_km_per_s": 2.7, "lifetime_ps": 67, "percent_of_heat": 5.1}, {"branch": 1, "at": "q = (0, 1/3, 0)", "equivalent_wavevectors": 2, "frequency_cm-1": 27, "speed_km_per_s": 3.0, "lifetime_ps": 43, "percent_of_heat": 5.0}, {"branch": 1, "at": "q = (1/7, 0, 0)", "equivalent_wavevectors": 2, "frequency_cm-1": 37, "speed_km_per_s": 3.2, "lifetime_ps": 33, "percent_of_heat": 4.2}, {"branch": 1, "at": "q = (1/7, 0, −1/5)", "equivalent_wavevectors": 2, "frequency_cm-1": 28, "speed_km_per_s": 2.9, "lifetime_ps": 38, "percent_of_heat": 3.9}, {"branch": 2, "at": "q = (0, 1/3, 0)", "equivalent_wavevectors": 2, "frequency_cm-1": 31, "speed_km_per_s": 3.3, "lifetime_ps": 26, "percent_of_heat": 3.5}, {"branch": 3, "at": "q = (0, 0, 1/5)", "equivalent_wavevectors": 2, "frequency_cm-1": 37, "speed_km_per_s": 4.3, "lifetime_ps": 15, "percent_of_heat": 2.8}, {"branch": 2, "at": "q = (1/7, 0, −1/5)", "equivalent_wavevectors": 2, "frequency_cm-1": 33, "speed_km_per_s": 3.5, "lifetime_ps": 17, "percent_of_heat": 2.6}, {"branch": 2, "at": "q = (0, 0, 1/5)", "equivalent_wavevectors": 2, "frequency_cm-1": 27, "speed_km_per_s": 3.3, "lifetime_ps": 23, "percent_of_heat": 2.6}], "heat_capacity_weighted_anharmonic_linewidth_percent_of_frequency": 2.5, "cubic_forces_at_classical_thermal_displacements_percent_of_harmonic": 15, "four_phonon_percent_of_heat_carrying_phonons_scattering": 21, "tunnelling_percent_of_conductivity": 22}, "ground_state": {"method": "r²SCAN", "program": "dft", "energy_above_hull_meV_per_atom": 0, "magnetic_order": "none"}, "notes_on_the_results": {"notes": ["The direction of the lowest principal value lies along b.", "The conductivity would be 30% higher without four-phonon scattering, and unchanged in the relaxation-time approximation.", "Our own correction for the longest sound waves, which phono3py's mesh samples poorly, gives 15% of the conductivity.", "The grains' walls are taken to scatter every phonon. The conductivity in grains includes 0.62 W/(m K) of tunnelling, which was calculated again with the walls' scattering added to the modes' widths. The values by axis within one grain include tunnelling.", "Tunnelling isn't calculated again for the mean values without four-phonon scattering and with one isotope of each element, but is held at 0.61 W/(m K).", "By the fitted force constants, the lowest optical mode at Γ is 57 cm⁻¹, with 70% of its kinetic energy on O (27% on O2 and 18% on O4) and 21% on As (12% on As1); and the lowest mode of the waves that double the cell, at q = (0, 1/2, 0), is 39 cm⁻¹, with 47% of its kinetic energy on As (24% on As1 and 22% on As2), 39% on O and 15% on Ti. Under 40 cm⁻¹ the fit can be off by tens of cm⁻¹, and can hide a weak instability. A mode can be low because its atoms are heavy, so these shares needn't show which atom is held most loosely.", "A separate calculation of its harmonic spectrum, by frozen waves, found no imaginary mode at its own wavevectors."]}, "run_times": {"this_property": ["Drawing of randomly displaced supercells: 6 s on 4 vCPUs (AMD EPYC).", "r²SCAN single point, 74 runs: from 9 s (120 atoms, 2 k-points) to 78 s (200 atoms, 6 k-points) on 16 vCPUs, summing to 29 min.", "r²SCAN DFPT permittivity and Born charges with their ground state (40 atoms, 24 k-points, further k-points of its own for the field's response): 34 s on 16 vCPUs (AMD EPYC).", "phono3py and FourPhonon, phonon Boltzmann transport with three-phonon scattering and randomly sampled four-phonon processes, after a fit of force constants to given forces (40 atoms, 105 three-phonon q-points): 17 min on 16 vCPUs (Intel Xeon).", "Together these used 12 vCPU-hours."]}}